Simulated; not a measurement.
{"formula": "Li3BS3", "space_group": "Pnma", "property": "point defect", "of": {"defect": "Si on B's site"}, "method": {"name": "r²SCAN supercell at one k-point, searched from several starting structures in PBEsol, corrected for its size, and set against HSE06's band edges", "program": "VASP 6.6.1, with our DFT code for the band edges and the permittivity, and pydefect 0.10.1 for the correction"}, "notes": ["Charges from +1 to −1 were calculated, in a supercell of 56 atoms whose images lie 10.2 Å apart. There, at one mean-value k-point, away from Γ, VASP relaxed eleven defect structures with PBEsol, and then, with r²SCAN, the best at each charge that the defect held. A relaxation stops, often at its first step in the second functional, once it is predicted to gain under 4 meV more in the first or 8 meV in the second, and that gain is counted. One that runs out of steps may have up to 50 meV left. The size correction (after Kumagai and Oba) uses a static permittivity of 5.4 to 7.3 by axis.", "The remaining notes are on the crystal's structure and ground state.", "The gap in r²SCAN is typically 20 to 30% too narrow, by our tests."], "caution": "Some of these results are doubtful; see the notes after them.", "structure": {"cell": {"a": 8.117, "b": 10.099, "c": 6.164}, "sites": [["Li", "4c", 0.0045, 0.25, 0.0479], ["Li", "8d", 0.17, 0.5095, 0.6039], ["B", "4c", 0.3809, 0.25, 0.8824], ["S", "4c", 0.2976, 0.25, 0.1584], ["S", "8d", 0.078, 0.5939, 0.2417]], "relaxed_in": "r²SCAN", "starting_structure": "a measured one from the Crystallography Open Database"}, "values": {"host_band_gap_eV": 4.13, "stable_charges": [1, 0, -1], "transition_levels": [{"charges": "+1/0", "above_valence_band_eV": 1.97, "below_conduction_band_eV": 2.17}, {"charges": "0/-1", "above_valence_band_eV": 2.84, "below_conduction_band_eV": 1.29}], "formation_energy_with_fermi_level_at_valence_band_top_eV": {"+1": -0.12, "0": 1.85, "-1": 4.69}, "formation_energy_with_fermi_level_in_mid_gap_eV": 1.85, "growth_for_these_energies": {"favours_the_defect": "most", "chemical_potentials_from_elements_at_0_K_eV": {"Si": -1.46, "B": -0.28}, "in_equilibrium_with": ["solid Li₂S from the Materials Project", "solid Li₄B₉S₉ (structure by analogy)", "solid Li₄SiS₄ (structure by analogy)"]}, "unpaired_electrons": {"+1": 0, "0": 1, "-1": 0}, "capture_of_a_carrier": {"charge_before": 1, "captures": "electron", "zero_phonon_line_eV": 2.17, "relaxation_energy_eV": 1.28, "mean_phonon_energy_meV": 29, "huang_rhys_factor": 43.6, "classical_barrier_to_nonradiative_capture_eV": 0.16, "emission_peak_if_radiative_eV": 0.89, "emission_width_at_300_K_eV": 0.64}}, "ground_state": {"method": "r²SCAN", "program": "our DFT code", "energy_above_hull_meV_per_atom": 0, "magnetic_order": "none"}, "notes_on_the_results": {"notes": ["Aligned by the mean electrostatic potential, HSE06's valence-band top lies 0.46 eV below r²SCAN's, and its conduction-band bottom 0.18 eV above r²SCAN's, whose gap is 3.49 eV with the supercell's settings. Unless it is said below, a deep level stays put while those edges move, so its depth changes by that edge's shift.", "At a charge of +1, it has 3 S at 2.02 Å, where B had 3 S at 1.83 Å. At a charge of 0, with one unpaired electron and 51% of the atoms' spin on one Si, it has 3 S at 2.11 Å, where B had 3 S at 1.83 Å, and lies 0.6 Å off the site. At a charge of −1, it has 3 S at 2.25 Å, where B had 3 S at 1.83 Å, and lies 1.0 Å off the site.", "At a charge of +1 the defect can capture an electron from the conduction-band bottom, which frees 2.17 eV. The atoms then move, by 3.2 amu^½ Å in mass-weighted distance, and give 1.28 eV to phonons, so the emission peaks at 0.89 eV. Of that relaxation, 0.26 eV is the correction for the cell's size, mostly for the ions' polarisation beyond it. The motion and its forces are only those within the cell. By the forces that set off that motion, the phonons' mean energy is 29 meV, and so the Huang–Rhys factor is 44. That makes the band 0.46 eV wide at half its height in the cold, and 0.64 eV at 300 K. The two states' parabolas cross 0.16 eV up, which is the classical barrier to capture without light. Any error in HSE06's gap passes into these energies. Stiff modes rule the phonons' mean energy, so the Huang–Rhys factor is a lower bound. The electron is taken from its band's edge, though by this method it first traps itself in this crystal, by 0.31 eV, which would lower the zero-phonon line by as much. In our tests in GaN, this method's emission peaks were 0.15 to 0.9 eV too low.", "With the Fermi level less than 0.12 eV above the valence-band top its energy is below zero, so it would form until it had pushed the Fermi level back.", "Only the nearest neighbours are listed, so longer bonds may be left out. HSE06 often makes so wide a gap too narrow, by a few tenths of an eV or, in the widest, by over 2 eV, so levels may lie further from one edge or both than is given, and one just inside the true gap may be missed. The edges' error also passes into the formation energies of charged states, and of those with a shallow or localised carrier.", "The remaining notes are on the crystal's structure and ground state.", "Only estimates put some other structures of this formula higher, so one may still be lower. They rest partly on a stored DFT result in ABINIT's r²SCAN, shifted by a fit to the scale of our DFT code's r²SCAN, and partly on a structure that a learned potential relaxed, and DFT didn't."], "on_the_method": {"known_error": "Twenty donors' levels were 0.15 eV from measured ones on average, but the seven deeper than 0.1 eV were 0.4 off and the worst 1.4; formation energies were 0.5 eV off for Schottky and Frenkel pairs, nearly all in halides, and a like calculation of neutral oxygen vacancies was 0.8 eV off."}}, "run_times": {"this_property": ["Our DFT code, r²SCAN single point (28 atoms, 24 k-points): 9 s on 4 vCPUs (AMD EPYC).", "Our DFT code, HSE06 single point with band energies (28 atoms, 12 k-points, bands at 4 k-points): 93 s on 16 vCPUs (AMD EPYC).", "Our DFT code, r²SCAN single point with band energies (28 atoms, 54 k-points, bands at 4 k-points): 5 s on 16 vCPUs (AMD EPYC).", "Our DFT code, r²SCAN DFPT Γ-point phonons, permittivity and Born charges with their ground state (28 atoms, 24 k-points, further k-points of its own for the field's response): 48 s on 16 vCPUs (AMD EPYC).", "pydefect, finite-size charge corrections, 11 runs: 2 to 8 s each on 4 vCPUs, summing to 58 s.", "Its runs, timed or not, include those on the perfect crystal, and any on an element, but not those behind its hull of competing phases."]}}